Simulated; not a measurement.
{"formula": "Pd2Si", "space_group": "P-62m", "property": "relaxed structure and ground state", "method": {"name": "vdW-DF2", "program": "VASP 6.6.1", "in_general": "The crystal is relaxed with density functional theory in VASP, a plane-wave PAW code, using vdW-DF2, a nonlocal van der Waals functional, with spin. DFT starts from a learned potential's guess (PET-MAD or PET-OMat) where that lies near the starting structure, and from the starting structure too where the guess goes far. A few collinear magnetic orders are tried wherever a moment survives, and the relaxation keeps the starting symmetry unless such an order lowers it. All this is at 0 K, for perfectly ordered crystals, without zero-point energy, spin–orbit coupling or a Hubbard U. VASP gives the energies, forces and stresses, and our own optimiser moves the atoms and the cell, with the stress corrected for the finite cutoff."}, "structure": {"cell": {"a": 6.671, "c": 3.701}, "sites": [["Pd", "3f", 0.3919, 0, 0], ["Pd", "3g", 0.7329, 0, 0.5], ["Si", "1a", 0, 0, 0], ["Si", "2d", "1/3", "2/3", 0.5]], "relaxed_in": "vdW-DF2", "starting_structure": "a measured one from the Crystallography Open Database", "before_relaxation": {"space_group": "P-62m", "cell": {"a": 6.496, "c": 3.433}, "sites": [["Pd", "3f", 0.3938, 0, 0], ["Pd", "3g", 0.7364, 0, 0.5], ["Si", "1a", 0, 0, 0], ["Si", "2d", "1/3", "2/3", 0.5]]}}, "values": {"volume_Å3_per_atom": 15.85, "density_g_per_cm3": 8.42, "formation_energy_eV_per_atom": -0.406, "band_gap_eV": 0.0, "magnetic_order": "none"}, "measured": ["Measured at an unlisted temperature: a = 6.496 Å and c = 3.433 Å (Acta Chemica Scandinavica 20, 2381, 1966; COD 9017376). The relaxed volume is 13.7% larger. In the measured cell, the relaxed fractional coordinates put every atom within 0.03 Å of its measured place."], "notes_on_the_results": {"notes": ["Relaxed Pd₂Si: space group P-62m, 9 atoms in the primitive cell, 15.85 Å³ per atom, 8.42 g/cm³", "Neighbours: Pd1 has 5 Si (1 at 2.61 and 4 at 2.77 Å) and 6 Pd (2 at 2.93 and 4 at 2.96 Å). Pd2 has 4 Si (2 at 2.47 and 2 at 2.57 Å) and 8 Pd (2 at 2.93, 4 at 2.96 and 2 at 3.09 Å) [distorted cuboctahedron]. Si1 has 9 Pd (6 at 2.57 and 3 at 2.61 Å) [tricapped trigonal prism]. Si2 has 9 Pd (3 at 2.47 and 6 at 2.77 Å). The shortest Si–Si distance is 3.70 Å.", "Formation energy: −0.406 eV per atom, from fcc Pd (space group Fm-3m, ferromagnetic in vdW-DF2, unlike the real metal) and Si (space group Fd-3m).", "Magnetism: no moments. No lower state came from starting with parallel spins.", "Band gap (vdW-DF2): none, so it is a metal. Its electrons could fill whole bands, but these overlap the next by at least 1.57 eV. The density of states at the Fermi level, averaged over about 0.1 eV, is 0.24 per eV per atom."]}, "run_times": {"this_calculation": ["VASP, vdW-DF2 single point, 4 runs (9 atoms): from 44 s (45 k-points, spin-polarised, light settings) to 85 s (396 k-points) on 16 vCPUs, summing to 4.2 min.", "The learned potential PET-OMat, finite-difference Hessian to precondition DFT's relaxation (9 atoms): 11 s on 4 vCPUs (AMD EPYC).", "VASP, vdW-DF2 relaxation (9 atoms, 200 k-points, 4 steps): 2.8 min on 16 vCPUs (Intel Xeon).", "VASP, vdW-DF2 single point with band energies (9 atoms, 396 k-points, bands at 88 k-points): 1.8 min on 16 vCPUs (Intel Xeon).", "Together these used 2.4 vCPU-hours."]}}